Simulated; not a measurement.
{"formula": "C36H30N4", "space_group": "P-1", "property": "relaxed structure and formation energy", "method": {"name": "r²SCAN+rVV10", "program": "dft", "known_error": "On molecular and organic crystals with hydrogen in our tests, none with a Hubbard U, it put 14 formation energies 0.1 eV per atom below their measured enthalpies, and made volumes 5% too small, on average. Its competing phases and elements may have used any of our builds. Put on one zero, their energies agreed within 0.13 meV per atom in nine of ten, but about one magnetic run in fifty ended in another state."}, "notes": ["The hull is built from a list of measured and predicted phases of these elements, in the same method. Most of those were relaxed by a learned potential and then loosely by DFT, which in a few left the potential's cell as it was.", "The formation energy leaves out zero-point energy, which matters with so much hydrogen.", "The cohesive energy is relative to free atoms, and not to free molecules.", "An organic compound can lie far above the hull and still keep, since its bonds change only over high barriers.", "The groups are judged by their atoms' distances, and leave out bonds to metals.", "A label such as C1 counts that element's sites, in the structure's order.", "The formation energy is relative to graphite, H₂ molecules and N₂ molecules.", "Our list of phases has no other structure of this formula, so none was compared."], "caution": "Some of these results are doubtful; see the notes after them.", "structure": {"cell": {"a": 6.779, "b": 9.393, "c": 10.614, "alpha": 96.45, "beta": 97.2, "gamma": 94.26}, "sites": [["C", "2i", -0.0071, 0.2006, 0.0557], ["C", "2i", 0.0216, 0.4406, 0.616], ["C", "2i", 0.071, 0.6445, 0.4994], ["C", "2i", 0.0901, 0.5798, 0.6157], ["C", "2i", 0.123, 0.8535, 0.3846], ["C", "2i", 0.1416, 0.7875, 0.4984], ["C", "2i", 0.2101, 0.2617, 0.0575], ["C", "2i", 0.2164, 0.3594, 0.9521], ["C", "2i", 0.2376, 0.8746, 0.6096], ["C", "2i", 0.2901, 0.3395, 0.1899], ["C", "2i", 0.2989, 0.2606, 0.2945], ["C", "2i", 0.3403, 0.138, 0.0275], ["C", "2i", 0.3592, 0.4846, 0.2117], ["C", "2i", 0.3804, 0.3219, 0.4179], ["C", "2i", 0.3937, 0.241, 0.5243], ["C", "2i", 0.4444, 0.5511, 0.3337], ["C", "2i", 0.4564, 0.4686, 0.4382], ["C", "2i", 0.4772, 0.3017, 0.6438], ["H", "2i", 0.0205, 0.874, 0.8734], ["H", "2i", 0.0367, 0.3921, 0.7041], ["H", "2i", 0.0638, 0.857, 0.0385], ["H", "2i", 0.1023, 0.7126, 0.9247], ["H", "2i", 0.1613, 0.6436, 0.7033], ["H", "2i", 0.1186, 0.4463, 0.9625], ["H", "2i", 0.1666, 0.294, 0.8604], ["H", "2i", 0.2444, 0.1477, 0.2803], ["H", "2i", 0.2878, 0.0813, 0.9323], ["H", "2i", 0.3377, 0.0608, 0.0968], ["H", "2i", 0.3364, 0.1286, 0.5083], ["H", "2i", 0.3672, 0.4074, 0.9492], ["H", "2i", 0.3498, 0.5501, 0.1337], ["H", "2i", 0.496, 0.1796, 0.0295], ["H", "2i", 0.486, 0.2373, 0.7228], ["N", "2i", 0.1083, 0.9081, 0.2916], ["N", "2i", 0.3193, 0.9474, 0.6992]], "relaxed_in": "r²SCAN+rVV10", "before_relaxation": {"source": "a measured one from the Crystallography Open Database", "space_group": "P-1", "cell": {"a": 6.993, "b": 9.675, "c": 10.909, "alpha": 97.06, "beta": 97.63, "gamma": 96.11}, "sites": [["C", "2i", 0.0025, 0.212, 0.0582], ["C", "2i", 0.0229, 0.4439, 0.6126], ["C", "2i", 0.0715, 0.6422, 0.5004], ["C", "2i", 0.0912, 0.5787, 0.6136], ["C", "2i", 0.1231, 0.8456, 0.3903], ["C", "2i", 0.1404, 0.7809, 0.5011], ["C", "2i", 0.2167, 0.2676, 0.0618], ["C", "2i", 0.2253, 0.3652, 0.9626], ["C", "2i", 0.2345, 0.8698, 0.6116], ["C", "2i", 0.298, 0.342, 0.1934], ["C", "2i", 0.3033, 0.265, 0.2939], ["C", "2i", 0.3301, 0.1461, 0.0299], ["C", "2i", 0.3712, 0.4839, 0.2187], ["C", "2i", 0.3808, 0.3247, 0.4152], ["C", "2i", 0.3888, 0.2462, 0.519], ["C", "2i", 0.452, 0.5489, 0.3383], ["C", "2i", 0.4585, 0.4688, 0.4385], ["C", "2i", 0.4677, 0.3054, 0.6356], ["H", "2i", 0.0091, 0.8487, 0.8792], ["H", "2i", 0.0369, 0.4051, 0.6867], ["H", "2i", 0.0476, 0.8395, 0.0227], ["H", "2i", 0.0702, 0.7106, 0.9258], ["H", "2i", 0.1519, 0.632, 0.6881], ["H", "2i", 0.1584, 0.4443, 0.9841], ["H", "2i", 0.1643, 0.3154, 0.883], ["H", "2i", 0.2531, 0.1705, 0.279], ["H", "2i", 0.2701, 0.0929, 0.9516], ["H", "2i", 0.3305, 0.0867, 0.0943], ["H", "2i", 0.3381, 0.1518, 0.5054], ["H", "2i", 0.3586, 0.3972, 0.958], ["H", "2i", 0.366, 0.5372, 0.1533], ["H", "2i", 0.4614, 0.1818, 0.0238], ["H", "2i", 0.4703, 0.2511, 0.7004], ["N", "2i", 0.1112, 0.8991, 0.3022], ["N", "2i", 0.3106, 0.9439, 0.6985]]}}, "values": {"formation_energy_eV_per_atom": 0.031, "energy_above_hull_meV_per_atom": 197, "cohesive_energy_eV_per_atom": 5.21, "band_gap_eV": 0.69, "gap_is_direct": false, "least_direct_gap_eV": 0.71, "density_g_per_cm3": 1.3, "volume_Å3_per_atom": 9.48, "magnetic_order": "none", "covalent_groups_of_non_metals_per_formula_unit": {"C24H26": 1, "C12H4N4": 1}, "dimensions_of_bonding": 0, "is_polar": false, "nearest_neighbours_Å": {"C–H": 1.08, "C–N": 1.16, "C–C": 1.36}, "neighbours": {"C1, C8 and C12": "3 H at 1.09 to 1.10 Å and 1 C at 1.53 to 1.54 Å", "C2, C4, C11, C13, C15 and C18": "1 H at 1.08 to 1.09 Å and 2 C at 1.36 to 1.43 Å (C–C–C 120 to 122°)", "C3, C6, C14, C16 and C17": "3 C at 1.39 to 1.43 Å", "C5 and C9": "1 N at 1.16 Å and 1 C at 1.41 Å (N–C–C 178 to 180°)", "C7": "4 C (1 at 1.52, 1 at 1.53 and 2 at 1.54 Å)", "C10": "3 C (1 at 1.39, 1 at 1.40 and 1 at 1.52 Å)", "H1, H2, H3, H4, H5, H6, H7, H8, H9, H10, H11, H12, H13, H14 and H15": "1 C at 1.08 to 1.10 Å", "N1 and N2": "1 C at 1.16 Å"}, "lowest_mixture_of_other_formulas": [{"formula": "C", "share_of_atoms": 0.45}, {"formula": "CH4", "space_group": "I-43m", "share_of_atoms": 0.321, "formation_energy_eV_per_atom": -0.258, "structure_is_from": "the Materials Project"}, {"formula": "NH3", "space_group": "P2_13", "share_of_atoms": 0.229, "formation_energy_eV_per_atom": -0.365, "structure_is_from": "the Materials Project"}], "energy_above_that_mixture_meV_per_atom": 197}, "measured": ["Measured at an unlisted temperature: a = 6.993 Å, b = 9.675 Å, c = 10.909 Å, α = 97.06°, β = 97.63° and γ = 96.11° (Mandal et al., CrystEngComm, 2019; COD 7232112). The relaxed volume is 7.9% smaller. In the measured cell, the relaxed fractional coordinates put every atom but H within 0.16 Å of its measured place, and every H within 0.35 Å. A measured place of H is often rough, above all where it was found with X-rays, which hardly see H and put it too near the atom that it is bonded to.", "Measured: volume 10.29 Å³/atom (296 K, diffraction)."], "notes_on_the_results": {"notes": ["DFT reaches this structure both by itself and after a learned potential has taken the relaxation's first steps. No distortion of lower symmetry was looked for, except any that an order of spins or orbitals brings, so the crystal may be unstable against one.", "With a gap as narrow as this crystal's, r²SCAN+rVV10 can put the wrong valley lowest, as it does in Ge.", "Its volume ends 8% smaller than in the measured structure from which it began. The calculation leaves out thermal and zero-point expansion.", "The strongest bonds, judged by their lengths, form separate C₂₄H₂₆ and C₁₂H₄N₄ groups, and the shortest contact between those is H–H at 2.12 Å. Between atoms other than H it is C–C at 3.20 Å.", "No moments survive from a start with parallel spins.", "The band gap is indirect, from the zone-boundary point k = (−0.5, 0.5, 0.5) to a point near k = (−0.21, 0.04, 0.07). The least direct gap lies at a point near k = (−0.3, 0.05, 0.11). Here k is in the reciprocal axes of the conventional cell.", "In our tests on crystals of molecules, so narrow a gap in r²SCAN+rVV10 was typically 25 to 40% narrower than HSE06's, which may itself be too narrow."]}, "run_times": {"relaxation_and_ground_state": ["The learned potential PET-MAD, first guess at the structure, which DFT may not use (70 atoms): 56 s on 4 vCPUs (AMD EPYC).", "r²SCAN+rVV10 single point, 2 runs (70 atoms, 18 k-points, spin-polarised): 13 to 16 s each on 16 vCPUs (AMD EPYC).", "r²SCAN+rVV10 relaxation, 4 runs (70 atoms): from 18 s (36 k-points, 2 steps) to 46 s (30 k-points, 12 steps) on 16 vCPUs (AMD EPYC), summing to 1.9 min.", "r²SCAN+rVV10 single point with band energies, 3 runs (70 atoms, 40 k-points): from 16 s (bands at 15 k-points) to 37 s (bands at 130 k-points) on 16 vCPUs (AMD EPYC), summing to 76 s.", "Together these used 62 vCPU-minutes."]}}